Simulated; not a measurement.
{"formula": "TbPo", "space_group": "Fm-3m", "property": "orbital make-up of the electronic states", "method": {"name": "r²SCAN+rVV10, with Löwdin's projections of the states", "program": "our DFT code", "known_error": "In our tests on 61 crystals, our DFT code and VASP agreed within 0.05 eV on a centre and 1 point on a share nine times in ten, but another choice of orbitals often changes a share by 10 to 60% of itself, and typically moves a centre by 0.1 eV, or by 0.3 for an early metal's d and 0.7 for a metal's p."}, "notes": ["Our DFT code projects the states on free atoms' orbitals, made orthogonal by Löwdin's method, and our own script averages over energy, so counts and shares are approximate.", "A shell's centre is the mean energy of the middle 80% of its filled states, over all its element's atoms, and its marks are the means around their 10% and 90% points. Its count includes its share of the bonds, so a formally empty shell has one too.", "Energies are from the Fermi level, and states are counted down to −17 eV. A shell may have gaps between its marks, so its centre is a mean and needn't be a level. Weight in a distant band can pull a mark far out, and the centre too.", "Densities of states are of both spins, and are converged to about 5%, except beside narrow peaks and in dips. Those at the Fermi level are averaged over about 0.1 eV, so beside a steep edge they take in its tail.", "The rest of the states lies in shells that aren't named, such as most elements' outer s, or in no orbital, as between the atoms. Most metals' empty p shells aren't projected on, so their neighbours' counts and shares take in part of that weight.", "The d shell of Tb is wide enough to take in part of the neighbours' states, so its weight in the filled states and at the Fermi level can be too high.", "These states are calculated without spin–orbit coupling, which would split Po 6p.", "The remaining notes are on the crystal's structure and ground state.", "A real form can lie above another if it is made at high pressure or temperature. DFT can also misrank two forms, as r²SCAN puts rutile above anatase, and hcp Co above bcc.", "Nearly all the compounds of Po from which the hull is built are copies of like elements' compounds, so a missing competing phase is likelier than usual.", "Tb is calculated as trivalent, with its 4f electrons held in the core, so their moment and levels are left out. Its PAW file is pslibrary's, regenerated with an added f projector that was set by agreement with VASP.", "The ground state's values with spin–orbit coupling are our DFT code's without it, plus the changes that VASP finds in r²SCAN, since our DFT code can't add it with our PAW files that hold 4f electrons in the core."], "structure": {"cell": {"a": 6.297}, "sites": [["Tb", "4a", 0, 0, 0], ["Po", "4b", 0.5, 0.5, 0.5]], "relaxed_in": "r²SCAN+rVV10", "starting_structure": "a measured one from the Crystallography Open Database"}, "values": {"filled_shells": {"Tb 5d": {"electrons_per_atom": 2.3, "centre_eV": -3.17, "lower_mark_eV": -9.0, "upper_mark_eV": -0.2}, "Po 6p": {"electrons_per_atom": 4.4, "centre_eV": -4.51, "lower_mark_eV": -5.8, "upper_mark_eV": -3.4}}, "states_at_the_fermi_level_per_eV_per_atom": 0.63, "mean_states_per_eV_per_atom_in_ranges_from_the_fermi_level": {"−1.5 to 0 eV": 0.32, "−0.3 to 0 eV": 0.57, "0 to 0.3 eV": 0.66, "0 to 1.5 eV": 1.06}, "shares_at_the_fermi_level_percent": {"Tb 5d": 82, "Po 6p": 6, "the rest": 11}, "states_at_the_fermi_level_per_eV_per_atom_of_its_element": {"Tb 5d": 1.04, "Po 6p": 0.081}}, "ground_state": {"method": "r²SCAN+rVV10", "program": "our DFT code", "energy_above_hull_meV_per_atom": 66, "magnetic_order_without_4f_moments": "none"}, "notes_on_the_results": {"notes": ["Within 1.5 eV of the Fermi level the density of states, per eV and atom and averaged over about 0.1 eV, is highest (1.95) at the upper end of that range. Within 1.5 eV of the Fermi level it is lowest (0.097) at the lower end of that range.", "The remaining notes are on the crystal's structure and ground state.", "The crystal lies 66 meV per atom above another structure of this formula, one built by analogy with a form of TbTe, in space group P-6m2."]}, "run_times": {"this_property": ["Our DFT code, r²SCAN+rVV10 single point with density of states (2 atoms, 10×10×10 k-mesh, 18×18×18 k-mesh for the density of states): 9 s on 4 vCPUs (AMD EPYC)."]}}